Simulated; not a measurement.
{"formula": "Fe2IrPt2", "space_group": "Immm", "property": "magnetocrystalline anisotropy and orbital moments", "method": {"name": "r²SCAN with spin–orbit coupling, in the projected form, by second variation, summed by tetrahedra", "program": "dft", "known_error": "On 20 ferromagnetic metals in our tests, given their measured structures and orders, it had the measured easy direction for 16 and the anisotropy constant within a factor of two for 10, but another order can reverse its sign. r²SCAN has no unique form for spins that can tilt. On 60 random magnets with small cells, in the DFT code but with smearing, older PAW data and coarser k-meshes, the spin–orbit part in its multicollinear form, which we trust less, differed from the projected form's by a median of 21%, and had the other sign for 6. In the projected form, second variation came within 10% of self-consistent runs for 56 of the 58 of those that had both."}, "notes": ["In the calculated order, spins are opposed in all of the Fe–Fe pairs at 2.76 Å and in none at 2.79 Å. The real crystal's pattern can be another.", "With so heavy an element, second variation can be a third off a self-consistent result.", "The anisotropy is for 0 K, and includes the dipolar energy. We haven't tested the orbital moments against measurements.", "The remaining notes are on the crystal's structure and ground state.", "r²SCAN puts the magnetic metals Cr, Fe and Co too low in energy beside many of their compounds, so one that has been made can seem unstable, most of all where that element is among its competing phases.", "r²SCAN can give a metal moments that are too large, or that the real one lacks, and can choose the wrong order."], "values": {"anisotropy_constant_MJ_per_m3": 2.78, "anisotropy_energy_meV_per_magnetic_atom": 0.61, "easy_axis": "b", "hard_axis": "a", "direction_is_clear_of_the_k_point_error": true, "orbital_moments_μB": {"spins along b": {"Fe": 0.072, "Pt": 0.025}, "spins along c": {"Fe": 0.093, "Pt": 0.064}}}, "structure": {"cell": {"a": 2.786, "b": 3.558, "c": 14.169}, "sites": [["Fe", "4i", 0, 0, 0.4027], ["Ir", "2a", 0, 0, 0], ["Pt", "4i", 0, 0, 0.1918]], "relaxed_in": "r²SCAN", "starting_structure": "a calculated one from the Alexandria database"}, "ground_state": {"method": "r²SCAN", "program": "dft", "energy_above_hull_meV_per_atom": 56, "magnetic_order": "antiferromagnetic"}, "notes_on_the_results": {"notes": ["Spin–orbit coupling is added to the collinear state by second variation. In r²SCAN the spin moments within atomic spheres are Fe ±3.34, Pt ±0.23 μB.", "The easiest direction is b. Spins along c cost 0.61 meV per magnetic atom more, and along a, the hardest, 2.79. The barrier between the first two is K = 2.78 MJ/m³, to within about 0.20 from the k-points and how they are summed.", "In meV per magnetic atom, the energy along c less that along b is made of +0.57 from spin–orbit coupling in second variation with smearing, −0.09 from removing the smearing and +0.13 from the dipolar fields between the atoms (without a sample's shape). Half the change in each element's spin–orbit energy is Fe −0.59, Ir +0.83, Pt −0.10. That splits what two elements cause together equally between them, and would add up to the first part if second order were exact. Here the shares add up to +0.14, which is far from it, so they are at best a rough guide to which element causes the anisotropy.", "Orbital moments are means over a site's atoms, projected on orthogonalised (Löwdin) atomic orbitals, in second variation, and positive where parallel to the atom's spin.", "The dipolar part is summed over the spin density of the run without spin–orbit coupling. It leaves out each atom's field on itself, taking an atom to be all the points that lie nearest to it.", "In its projected form, r²SCAN sees the spin density only along the direction that is being tested, so a tilt of the spins away from that direction has no exchange field.", "The finest k-mesh has 7,560 points. The directions' energies are summed on it by tetrahedra, which have no smearing but converge more slowly with the k-mesh. The density, the spin and orbital moments and the elements' shares have a Gaussian smearing of 0.1 eV. The PAW data and the cutoff, of 627 eV, are the defaults of the DFT code."]}, "run_times": {"this_property": ["r²SCAN single point (10 atoms, 280 k-points, spin-polarised): 63 s on 8 vCPUs (Intel Xeon).", "NumPy and SciPy, dipolar sum over the spin density: 6 s on 8 vCPUs (Intel Xeon).", "r²SCAN single point with force-theorem magnetic anisotropy, continued from the converged state, 2 runs (10 atoms, 280 k-points, spin-polarised): 3.9 min (2,240-point k-mesh for the non-self-consistent bands) and 8.2 min (7,560-point k-mesh for the non-self-consistent bands) on 8 vCPUs (Intel Xeon).", "Together these used 1.8 vCPU-hours."]}}